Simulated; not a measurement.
{"formula": "NbRhGe", "space_group": "P-6m2", "property": "Bader charges", "method": {"name": "r²SCAN, with Bader's analysis of the density", "program": "our DFT code", "known_error": "In our tests on over 100 crystals, our DFT code's and VASP's mean charges of an element differed by 0.01 e in the median, and by about 0.3 e at most, in perchlorates, where our DFT code's match a calculation with all the electrons."}, "notes": ["A Bader charge is not an oxidation state: in a salt it's usually smaller, and in an alloy it also counts how the atoms share the space.", "Our own script averages the atoms' charges, and gives any maximum of the density on a bond between two like atoms of a non-metal or metalloid to those atoms.", "Electrons between the atoms, as in an electride, count as an atom's unless the density has a maximum there."], "caution": "The crystal's structure or ground state is in some doubt; see the notes after the results.", "values": {"mean_charges_e": {"Nb": 1.17, "Rh": -0.86, "Ge": -0.31}, "mean_basin_volumes_Å3": {"Nb": 13.6, "Rh": 17.0, "Ge": 15.2}}, "structure": {"cell": {"a": 4.291, "c": 2.873}, "sites": [["Nb", "1a", 0, 0, 0], ["Rh", "1d", "1/3", "2/3", 0.5], ["Ge", "1f", "2/3", "1/3", 0.5]], "relaxed_in": "r²SCAN", "starting_structure": "a calculated one from the Alexandria database"}, "ground_state": {"method": "r²SCAN", "program": "our DFT code", "energy_above_hull_meV_per_atom": 77, "magnetic_order": "none"}, "notes_on_the_results": {"notes": ["The remaining notes are on the crystal's structure and ground state.", "The crystal lies 77 meV per atom above another structure of this formula, one from the Materials Project in space group Pnma."]}, "run_times": {"this_property": ["Our DFT code, r²SCAN single point with Bader charges (3 atoms, 5,888 k-points): 22 s on 4 vCPUs (Intel Xeon)."]}}